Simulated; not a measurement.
{"formula": "W2MoSe4S2", "space_group": "P3m1", "property": "Bader charges", "method": {"name": "r²SCAN+rVV10, with Bader's analysis of the density", "program": "our DFT code", "known_error": "In our tests on over 100 crystals, our DFT code's and VASP's mean charges of an element differed by 0.01 e in the median, and by about 0.3 e at most, in perchlorates, where our DFT code's match a calculation with all the electrons."}, "notes": ["A Bader charge is not an oxidation state: in a salt it's usually smaller, and in an alloy it also counts how the atoms share the space.", "Our own script averages the atoms' charges, and gives any maximum of the density on a bond between two like atoms of a non-metal or metalloid to those atoms.", "The values leave out spin–orbit coupling.", "The remaining notes are on the crystal's structure and ground state.", "With spin–orbit coupling a gap in r²SCAN+rVV10 is usually too narrow, so it needn't be nearer the real one than the gap without."], "caution": "The crystal's structure or ground state is in some doubt; see the notes after the results.", "structure": {"cell": {"a": 3.256, "c": 19.962}, "sites": [["W", "1a", 0, 0, 0], ["W", "1b", "1/3", "2/3", 0.3314], ["Mo", "1a", 0, 0, 0.6506], ["Se", "1a", 0, 0, 0.2471], ["Se", "1a", 0, 0, 0.4156], ["Se", "1b", "1/3", "2/3", 0.0842], ["Se", "1b", "1/3", "2/3", 0.9158], ["S", "1b", "1/3", "2/3", 0.574], ["S", "1b", "1/3", "2/3", 0.7273]], "relaxed_in": "r²SCAN+rVV10", "starting_structure": "a calculated one from the Alexandria database"}, "values": {"mean_charges_e": {"W": 1.16, "Mo": 1.34, "Se": -0.57, "S": -0.68}, "mean_basin_volumes_Å3": {"W": 14.0, "Mo": 12.8, "Se": 24.1, "S": 23.1}}, "ground_state": {"method": "r²SCAN+rVV10", "program": "our DFT code", "energy_above_hull_meV_per_atom": 41, "magnetic_order": "none"}, "notes_on_the_results": {"notes": ["The remaining notes are on the crystal's structure and ground state.", "In r²SCAN+rVV10, a gap as narrow as this crystal's is often half the real one, or less."]}, "run_times": {"this_property": ["Our DFT code, r²SCAN+rVV10 single point with Bader charges (9 atoms, 288 k-points): 35 s on 4 vCPUs (Intel Xeon)."]}}